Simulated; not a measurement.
{"formula": "Rb2AgF3", "space_group": "C2/c", "property": "orbital make-up of the electronic states", "method": {"name": "r²SCAN, with Löwdin's projections of the states", "program": "our DFT code", "known_error": "In our tests on 61 crystals, our DFT code and VASP agreed within 0.05 eV on a centre and 1 point on a share nine times in ten, but another choice of orbitals often changes a share by 10 to 60% of itself, and typically moves a centre by 0.1 eV, or by 0.3 for an early metal's d and 0.7 for a metal's p."}, "notes": ["Our DFT code projects the states on free atoms' orbitals, made orthogonal by Löwdin's method, and our own script averages over energy, so counts and shares are approximate.", "A shell's centre is the mean energy of the middle 80% of its filled states, over all its element's atoms, and its marks are the means around their 10% and 90% points. Its count includes its share of the bonds, so a formally empty shell has one too.", "What a shell has below the lowest energy that is counted, as in the 2s bands of N, O and F, is left out, so its count can be short.", "Energies are from the valence-band top, and states are counted down to −12 eV, or −17 for Rb 4p. A shell may have gaps between its marks, so its centre is a mean and needn't be a level. Weight in a distant band can pull a mark far out, and the centre too.", "The shares of the highest filled and the lowest empty state are means over any states that are degenerate with them. Those within 0.3 eV can differ, since a flatter band nearby can outweigh that state.", "These states are calculated without spin–orbit coupling, which would split Rb 4p.", "The remaining notes are on the crystal's structure and ground state.", "r²SCAN puts Cu's and Ag's filled d levels too high, so such a compound's gap is typically 1 to 2 eV too narrow, and can close."], "caution": "Some of these results are doubtful; see the notes after them.", "structure": {"cell": {"a": 12.243, "b": 6.816, "c": 6.674, "beta": 111.15}, "sites": [["Rb", "8f", 0.1565, 0.1528, 0.1778], ["Ag", "4e", 0, 0.5478, 0.25], ["F", "4e", 0, 0.8973, 0.25], ["F", "8f", 0.1751, 0.4912, 0.4569]], "relaxed_in": "r²SCAN", "starting_structure": "a calculated one from the Alexandria database"}, "values": {"filled_shells": {"Rb 4p": {"electrons_per_atom": 6.0, "centre_eV": -9.04, "lower_mark_eV": -9.3, "upper_mark_eV": -8.9}, "Ag 4d": {"electrons_per_atom": 9.8, "centre_eV": -1.71, "lower_mark_eV": -3.5, "upper_mark_eV": -0.5}, "F 2p": {"electrons_per_atom": 5.8, "centre_eV": -2.6, "lower_mark_eV": -3.8, "upper_mark_eV": -1.1}}, "shares_within_0.3_eV_of_the_valence_band_top_percent": {"Ag 4d": 58, "F 2p": 34, "the rest": 8}, "shares_within_0.3_eV_of_the_conduction_band_bottom_percent": {"F 2p": 11, "Ag 4d": 9, "the rest": 80}, "shares_of_the_highest_filled_state_percent": {"Ag 4d": 62, "F 2p": 32, "the rest": 6}, "shares_of_the_lowest_empty_state_percent": {"Ag 4d": 10, "F 2p": 10, "the rest": 80}}, "ground_state": {"method": "r²SCAN", "program": "our DFT code", "energy_above_hull_meV_per_atom": 51, "magnetic_order": "none"}, "notes_on_the_results": {"notes": ["The highest energy at which Rb 4p holds most of the states is −8.78 eV, and the next band begins 4.40 eV above that.", "The rest of the states lies in shells that aren't named, such as most elements' outer s, or in no orbital, as between the atoms. At the conduction-band bottom it is so large that the named shells are a poor description. Most metals' empty p shells aren't projected on, so their neighbours' counts and shares take in part of that weight.", "The remaining notes are on the crystal's structure and ground state.", "Another structure of this formula, one built by analogy in space group Cc, lies 14 meV per atom below the crystal."]}, "run_times": {"this_property": ["Our DFT code, r²SCAN single point with density of states (12 atoms, 100 k-points, 900-point k-mesh for the density of states): 15 s on 16 vCPUs (AMD EPYC)."]}}